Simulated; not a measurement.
{"formula": "NaOsO2F2", "space_group": "P2_1/c", "property": "band gap", "method": {"name": "HSE06, without phonons or spin–orbit coupling", "program": "dft", "known_error": "In our one test on a magnet of a 4d or 5d metal HSE06's gap was about 2 eV wider than the measured one, and in 44 magnetic insulators of 3d metals it missed by 0.7 eV on average."}, "notes": ["HSE06's band edges were sought on its k-mesh, at points where the ground state's bands lie at or near their edges, and where its own levels pointed to a narrower gap. So a place that symmetry doesn't fix is usually taken from those bands, and is only rough.", "Spin–orbit coupling, which is left out, may change this gap.", "Coordinates of k are in the reciprocal axes of the conventional cell.", "The remaining notes are on the crystal's structure and ground state.", "The magnetic orders were compared without spin–orbit coupling, which is strong on Os, and can change which is lowest.", "r²SCAN can choose the wrong magnetic order, or give one to a crystal that really has none."], "values": {"band_gap_eV": 2.0, "gap_type": "indirect", "valence_top_at": "near k = (0.33, 0.29, −0.25)", "conduction_bottom_at": "zone-boundary point k = (0, 0, 0.5)", "least_direct_gap_eV": 2.11, "least_direct_gap_at": "near k = (0.33, 0.38, −0.17)", "band_gap_with_spin_orbit_eV": null}, "structure": {"cell": {"a": 7.923, "b": 5.312, "c": 7.27, "beta": 100.98}, "sites": [["Na", "4e", 0.1393, 0.2092, 0.3895], ["Os", "4e", 0.3475, 0.7351, 0.2082], ["O", "4e", 0.3299, 0.6498, 0.9506], ["O", "4e", 0.4614, 0.0604, 0.7989], ["F", "4e", 0.1263, 0.543, 0.189], ["F", "4e", 0.1932, 0.0243, 0.1223]], "relaxed_in": "r²SCAN", "starting_structure": "a guess, made by putting other elements into another crystal's structure, and relaxing or resizing it with learned potentials"}, "ground_state": {"method": "r²SCAN", "program": "dft", "energy_above_hull_meV_per_atom": 0, "band_gap_eV": 0.8, "band_gap_with_spin_orbit_eV": 0.49, "magnetic_order": "antiferromagnetic"}, "notes_on_the_results": {"notes": ["HSE06 with spin–orbit coupling isn't set up here for magnets. The change that the coupling makes in r²SCAN would leave a gap of 1.69 eV, but what it does to this partly filled shell there needn't hold in HSE06."]}, "run_times": {"this_property": ["HSE06 single point with band energies (24 atoms, 24 k-points, bands at 11 k-points, spin-polarised): 2.0 min on 16 vCPUs (Intel Xeon)."]}}